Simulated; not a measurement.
{"formula": "Y2Hf2O5S2", "space_group": "I4/mmm", "property": "Bader charges", "method": {"name": "r²SCAN, with Bader's analysis of the density", "program": "our DFT code", "known_error": "In our tests on over 100 crystals, our DFT code's and VASP's mean charges of an element differed by 0.01 e in the median, and by about 0.3 e at most, in perchlorates, where our DFT code's match a calculation with all the electrons."}, "notes": ["Sites are numbered by element in the order of the structure's list, and are given only where an element's atoms differ by 0.05 e or more.", "A Bader charge is not an oxidation state: in a salt it's usually smaller, and in an alloy it also counts how the atoms share the space.", "Our own script averages the atoms' charges, and gives any maximum of the density on a bond between two like atoms of a non-metal or metalloid to those atoms.", "The values leave out spin–orbit coupling.", "The remaining notes are on the crystal's structure and ground state.", "The gap in r²SCAN is typically 20 to 30% too narrow, by our tests."], "structure": {"cell": {"a": 3.91, "c": 23.669}, "sites": [["Y", "4e", 0, 0, 0.328], ["Hf", "4e", 0, 0, 0.0821], ["O", "2a", 0, 0, 0], ["O", "8g", 0, 0.5, 0.1071], ["S", "4e", 0, 0, 0.2073]], "relaxed_in": "r²SCAN", "starting_structure": "a calculated one from the Alexandria database"}, "values": {"mean_charges_e": {"Y": 2.15, "Hf": 2.68, "O": -1.39, "S": -1.36}, "charges_of_unlike_sites_e": {"O1": -1.32, "O2": -1.4}, "mean_basin_volumes_Å3": {"Y": 13.2, "Hf": 10.9, "O": 15.9, "S": 24.9}}, "ground_state": {"method": "r²SCAN", "program": "our DFT code", "energy_above_hull_meV_per_atom": 26, "magnetic_order": "none"}, "run_times": {"this_property": ["Our DFT code, r²SCAN single point with Bader charges (11 atoms, 200 k-points): 14 s on 4 vCPUs (AMD EPYC)."]}}